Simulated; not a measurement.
{"formula": "MoCl2", "space_group": "Cmce", "property": "effective masses", "method": {"name": "r²SCAN+U+rVV10 without spin–orbit coupling or phonons, as the bare bands' conductivity masses, averaged over each edge's carriers at 300 K", "program": "The DFT code and BoltzTraP2 26.3.1"}, "notes": ["The layers lie in the bc plane.", "A carrier's mass is the harmonic mean over directions.", "The distance to the next band is the least at one k-point, among the states within 0.1 eV of the edge.", "A density-of-states mass gives the effective density of states at 300 K, and can lie under the conductivity mass where a band isn't parabolic.", "Values are capped at 50 mₑ. A heavier mass is only rough, and the interpolation's noise can make it far too light.", "Coordinates of k are in the reciprocal axes of the conventional cell.", "The remaining notes are on the crystal's structure and ground state.", "A U works against bonds between atoms of Mo or W, and favours moments in their place. There are such bonds in this crystal, whose energy above the hull may therefore be much too high, unless the competing phases have them too.", "In our tests on five chlorides and bromides, the gap in r²SCAN with a U was up to 1.5 eV too narrow."], "caution": "Some of these results are doubtful; see the notes after them.", "structure": {"cell": {"a": 13.864, "b": 11.302, "c": 11.32}, "sites": [["Mo", "8d", 0.1329, 0, 0], ["Mo", "8f", 0, 0.0661, 0.1478], ["Mo", "8f", 0, 0.148, 0.9341], ["Cl", "8d", 0.3035, 0, 0], ["Cl", "8f", 0, 0.1463, 0.3534], ["Cl", "16g", 0.1264, 0.0795, 0.794], ["Cl", "16g", 0.1269, 0.2063, 0.0792]], "relaxed_in": "r²SCAN+U+rVV10 (U = 2.7 eV on Mo)", "starting_structure": "a measured one from the Crystallography Open Database"}, "values": {"electron_mass_mₑ": 30, "electron_masses_by_direction_mₑ": {"along c": 19, "along b": 21, "along a": "over 50"}, "electron_mass_within_layers_mₑ": 20, "electron_density_of_states_mass_mₑ": 26, "effective_density_of_conduction_states_at_300_K_per_cm3": 3.3e+21, "conduction_bottom_at": "Γ", "distance_to_the_next_conduction_band_eV": 0.0, "hole_mass_mₑ": 7.9, "hole_masses_by_direction_mₑ": {"along a": 5.5, "along c": 8.1, "along b": 14}, "hole_mass_within_layers_mₑ": 10, "hole_density_of_states_mass_mₑ": 11, "effective_density_of_valence_states_at_300_K_per_cm3": 9.3e+20, "valence_top_at": "near k = (0, 0.33, 0.29)", "distance_to_the_next_valence_band_eV": 0.0}, "ground_state": {"method": "r²SCAN+U+rVV10", "program": "dft", "energy_above_hull_meV_per_atom": 323, "magnetic_order": "none"}, "notes_on_the_results": {"notes": ["The conduction band comes within 0.02 eV of its bottom at a point near k = (0, 0.33, 0.29) too.", "Electrons, whose edge lies at Γ: 19.3 mₑ along c, 20.9 along b and 630 along a, with a harmonic mean of 29.7. Within the layers the mass runs from 19.3 mₑ along c to 20.9 along b, with a harmonic mean of 20.1. Their band comes within 0.02 eV of that edge at a point near k = (0, 0.33, 0.29), where the gap counts as direct. Their density-of-states mass, with all bands and valleys, is 26.0 mₑ. At the edge's own wavevector, the next band lies 0.03 eV higher. Among the states within 0.1 eV of the edge, that vertical distance falls to zero.", "HSE06 puts the conduction bottom near k = (0, 0.77, 0), so the electrons' masses may differ from these.", "The remaining notes are on the crystal's structure and ground state.", "The lowest calculated mixture of competing phases rests on the fitted energy of Mo, with which that metal's compounds are usually off by 0.1 eV for each of its atoms, and seldom by over 0.3. Alloys and other metal-rich compounds of Mo are left out in r²SCAN+U+rVV10, and one of them might lower the mixture."], "on_the_method": {"known_error": "We have no test on bands as narrow as its electrons' and holes', whose masses depend strongly on the functional and the U, and whose real carriers often hop as small polarons."}}, "run_times": {"this_property": ["r²SCAN+U+rVV10 single point with band energies, 7 runs (36 atoms, 60 k-points): from 15 s (bands at 2 k-points) to 4.2 min (bands at 320 k-points) on 16 vCPUs, summing to 11 min.", "BoltzTraP2, band interpolation and Boltzmann transport (36 atoms, 26 bands, 411 irreducible k-points): 15 s on 4 vCPUs (Intel Xeon).", "Together these used 2.9 vCPU-hours."]}}